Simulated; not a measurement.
{"formula": "Pb2ZrF8", "space_group": "Pnma", "property": "Bader charges", "method": {"name": "r²SCAN, with Bader's analysis of the density", "program": "our DFT code", "known_error": "In our tests on over 100 crystals, our DFT code's and VASP's mean charges of an element differed by 0.01 e in the median, and by about 0.3 e at most, in perchlorates, where our DFT code's match a calculation with all the electrons."}, "notes": ["A Bader charge is not an oxidation state: in a salt it's usually smaller, and in an alloy it also counts how the atoms share the space.", "Our own script averages the atoms' charges, and gives any maximum of the density on a bond between two like atoms of a non-metal or metalloid to those atoms.", "The values leave out spin–orbit coupling.", "The remaining notes are on the crystal's structure and ground state.", "The gap of a halide in r²SCAN is typically 25 to 35% too narrow, by our tests.", "With spin–orbit coupling a gap in r²SCAN is usually too narrow, so it needn't be nearer the real one than the gap without."], "caution": "The crystal's structure or ground state is in some doubt; see the notes after the results.", "values": {"mean_charges_e": {"Pb": 1.66, "Zr": 2.87, "F": -0.77}, "mean_basin_volumes_Å3": {"Pb": 20.3, "Zr": 9.2, "F": 12.8}}, "structure": {"cell": {"a": 9.584, "b": 5.474, "c": 11.628}, "sites": [["Pb", "4c", 0.0313, 0.25, 0.1673], ["Pb", "4c", 0.151, 0.25, 0.5601], ["Zr", "4c", 0.2587, 0.25, 0.8598], ["F", "4c", 0.3517, 0.25, 0.0262], ["F", "4c", 0.3566, 0.25, 0.6862], ["F", "8d", 0.093, 0.0183, 0.3597], ["F", "8d", 0.1421, 0.0038, 0.9622], ["F", "8d", 0.1476, 0.0093, 0.7512]], "relaxed_in": "r²SCAN", "starting_structure": "a calculated one from the Materials Project"}, "ground_state": {"method": "r²SCAN", "program": "our DFT code", "energy_above_hull_meV_per_atom": 4, "magnetic_order": "none"}, "notes_on_the_results": {"notes": ["The remaining notes are on the crystal's structure and ground state.", "The ground state's band edges weren't searched for again with spin–orbit coupling, so its gap with that may be too wide."]}, "run_times": {"this_property": ["Our DFT code, r²SCAN single point with Bader charges (44 atoms, 72 k-points): 24 s on 16 vCPUs (AMD EPYC)."]}}